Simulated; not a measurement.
{"formula": "ZnSiP2", "space_group": "I-42d", "property": "surface energy and band edges", "of": {"face": "(1 0 1)", "termination": "half a plane of P, with Zn at 0.60 Å beneath it as cut"}, "method": {"name": "r²SCAN on a slab, with HSE06 for the band edges that are marked so", "program": "dft", "known_error": "In our tests on ten faces, ionisation energies were on average 0.4 eV off in HSE06 and 0.8 in r²SCAN, and up to 1.1 and 1.7 too low (MgO), and seven faces' affinities 0.3 and 0.4 eV off on average, and up to 0.9 and 1.2; the surface energy is untested."}, "notes": ["The band edges are the crystal's own, and leave out the face's states in the gap.", "The cut leaves half of one plane on each side, and a face that ends in a whole plane can have very different values.", "The cut breaks 9.5 Zn–P (2.36 Å) and 3.2 Si–P (2.26 Å) bonds per nm², for the two new faces together.", "The slab is bare and stoichiometric. A learned potential (PET-OMat) chose its cut and starting positions, from which r²SCAN relaxed it, with its middle held. A reconstruction may have been missed.", "The remaining notes are on the crystal's structure and ground state.", "The gap in r²SCAN is typically 20 to 30% too narrow, by our tests."], "caution": "Some of these results are doubtful; see the notes after them.", "structure": {"cell": {"a": 5.377, "c": 10.466}, "sites": [["Zn", "4a", 0, 0, 0], ["Si", "4b", 0, 0, 0.5], ["P", "8d", 0.2668, 0.25, 0.125]], "relaxed_in": "r²SCAN", "starting_structure": "a calculated one from the Open Quantum Materials Database", "slab": {"atoms": 80, "thickness_A": 23.9, "surface_cell": {"a": 5.38, "b": 11.77, "gamma": 90.0}}}, "values": {"surface_energy_J_per_m2": 1.13, "ionisation_energy_eV": 5.19, "electron_affinity_eV": 3.64, "ionisation_energy_hse06_eV": 5.42, "electron_affinity_hse06_eV": 3.44, "gap_at_face_eV": 1.23, "empty_surface_states_below_conduction_bottom_eV": 0.32, "tensile_surface_stress_averaged_over_directions_N_per_m": 2.8, "outer_atoms_move_out_from_slab_middle_A": {"P": -0.29}}, "ground_state": {"method": "r²SCAN", "program": "dft", "energy_above_hull_meV_per_atom": 0, "magnetic_order": "none"}, "notes_on_the_results": {"notes": ["Relaxing forms new P–P bonds of 2.36 Å.", "It moves Zn atoms by up to 1.1 Å, so the values are of a face that has rearranged, and may no longer end as it was cut."]}, "run_times": {"this_property": ["The learned potential PET-OMat, first guess at the structure, which DFT may not use (8 atoms): 9 s on 4 vCPUs (Intel Xeon).", "The learned potential PET-OMat, screening and relaxations of candidate slabs, 3 runs (at most 128 atoms): from 67 s (1 face) to 5.2 min (13 faces) on 16 vCPUs (AMD EPYC), summing to 7.5 min.", "r²SCAN relaxation in a fixed cell, 6 runs (cell with vacuum): from 21 s (24 atoms, 9 k-points, 3 steps) to 26 min (64 atoms, 15 k-points, 12 steps) on 16 vCPUs, summing to 33 min.", "r²SCAN single point, 6 runs: from 6 s (16 atoms, 45 k-points) to 37 s (24 atoms, 16 k-points, cell with vacuum) on 4 vCPUs (AMD EPYC), summing to 89 s.", "r²SCAN single point, 14 runs: from 8 s (16 atoms, 126 k-points) to 24 min (80 atoms, 54 k-points, cell with vacuum) on 16 vCPUs, summing to 40 min.", "r²SCAN single point with band energies, 3 runs (cell with vacuum): from 2.1 min (64 atoms, 18 k-points, bands at 18 k-points) to 7.2 min (80 atoms, 8 k-points, bands at 18 k-points) on 16 vCPUs, summing to 11 min.", "r²SCAN single point with band energies (8 atoms, 75 k-points, bands at 1 k-point): 2 s on 4 vCPUs (AMD EPYC).", "HSE06 single point with band energies (8 atoms, 75 k-points, bands at 2 k-points): 15 s on 16 vCPUs (AMD EPYC).", "HSE06 single point, 3 runs (cell with vacuum): from 52 s (24 atoms, 4 k-points) to 23 min (48 atoms, 6 k-points) on 16 vCPUs, summing to 40 min.", "Together these used 35 vCPU-hours.", "These runs were for 5 cuts of its faces together."]}}